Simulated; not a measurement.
{"formula": "Co2Ga2Sn", "space_group": "P-3m1", "property": "surface energy and work function", "of": {"face": "(1 0 -1 0)", "terminations": ["Sn, with CoGa at 1.22 Å beneath it as cut", "CoGa, with CoGa at 1.21 Å beneath it as cut"]}, "method": {"name": "r²SCAN on a slab", "program": "dft", "known_error": "In our r²SCAN tests on four faces of Fe and Ni, work functions were 0.25 to 1.0 eV too low, and Fe's mean surface energy matched measurement; other magnets' are untested."}, "notes": ["The slab was started in the crystal's magnetic order, and no other was tried at the face.", "The surface stress is rough: in our test on one face of a metal, it went from 0.8 to 1.9 N/m with the mesh and the thickness.", "The moments are sizes, for each element's outermost atoms, however deep those lie. Each is within a sphere whose radius is about 0.4 of its atom's shortest bond, so a change in that bond at the face changes the value by that alone.", "The slab's two sides differ, so its energy and stress are their means, and any pair of numbers is in the order of the terminations.", "The slab is bare and stoichiometric. A learned potential (PET-OMat) chose its cut and starting positions, from which r²SCAN relaxed it, with its middle held. A reconstruction may have been missed, and no other thickness was tried.", "The values leave out spin–orbit coupling.", "The remaining notes are on the crystal's structure and ground state.", "r²SCAN puts the magnetic metals Cr, Fe and Co too low in energy beside many of their compounds, so one that has been made can seem unstable, most of all where that element is among its competing phases. r²SCAN puts grey tin, the reference for Sn, about 0.1 eV per atom too far below white tin, the metal (against the real difference in Mehl et al., arXiv:2010.07168). So a metal's formation energy can be about 0.1 eV too high for each Sn atom, as our fit to measured intermetallics also finds, with a wide scatter. That changes its energy above the hull only where elemental Sn is a competing phase.", "r²SCAN can give a metal moments that are too large, or that the real one lacks, and can choose the wrong order."], "caution": "The crystal's structure or ground state is in some doubt; see the notes after the results.", "structure": {"cell": {"a": 4.2, "c": 4.875}, "sites": [["Co", "2d", "1/3", "2/3", 0.143], ["Ga", "2d", "1/3", "2/3", 0.6332], ["Sn", "1a", 0, 0, 0]], "relaxed_in": "r²SCAN", "starting_structure": "a guess, made by putting other elements into a known structure and scaling its cell", "slab": {"atoms": 20, "thickness_A": 14.6, "surface_cell": {"a": 4.19, "b": 4.87, "gamma": 90.0}}}, "values": {"mean_surface_energy_J_per_m2": 1.14, "work_function_eV": [4.36, 4.43], "mean_tensile_surface_stress_averaged_over_directions_N_per_m": 1.5, "outer_atoms_move_out_from_slab_middle_A": [{"Sn": 0.13}, {"Ga": -0.01, "Co": -0.06}], "moment_within_spheres_of_topmost_atoms_μB": [{"Co": 0.89}, {"Co": 1.6}], "their_moment_within_spheres_in_the_crystal_μB": [{"Co": 0.64}, {"Co": 0.64}]}, "ground_state": {"method": "r²SCAN", "program": "dft", "energy_above_hull_meV_per_atom": 126, "magnetic_order": "antiferromagnetic"}, "notes_on_the_results": {"notes": ["The cut breaks 14.7 Co–Sn (2.52 Å), 14.7 Ga–Sn (3.01 to 3.02 Å), 9.8 Co–Ga (2.67 Å), 4.9 Co–Co (2.82 Å) and 4.9 Ga–Ga (2.73 Å) bonds per nm², for the two new faces together.", "Another cut of this face gives 1.15 J/m².", "The remaining notes are on the crystal's structure and ground state.", "In its magnetic order, a distortion strains the crystal by up to 0.4% and shifts atoms by up to 0.01 Å, which is averaged out in the structure that is given."]}, "run_times": {"this_property": ["The learned potential PET-OMat, first guess at the structure, which DFT may not use (10 atoms): 8 s on 4 vCPUs (AMD EPYC).", "The learned potential PET-OMat, screening and relaxations of candidate slabs, 3 runs (at most 96 atoms): from 53 s (1 face) to 3.7 min (12 faces) on 16 vCPUs (AMD EPYC), summing to 5.7 min.", "r²SCAN relaxation in a fixed cell, 4 runs (spin-polarised, cell with vacuum): from 80 s (30 atoms, 45 k-points, 5 steps) to 5.8 min (40 atoms, 40 k-points, 7 steps) on 16 vCPUs (Intel Xeon), summing to 13 min.", "r²SCAN single point, 8 runs (spin-polarised): from 43 s (10 atoms, 1,404 k-points) to 5.3 min (40 atoms, 84 k-points, cell with vacuum) on 16 vCPUs, summing to 18 min.", "Together these used 9.9 vCPU-hours.", "These runs were for 4 cuts of its faces together."]}}